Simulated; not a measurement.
{"material": "amorphous Mg₀.₈La₀.₂O₁.₁ on GaN", "family": "amorphous insulators on GaN and silicon carbide", "design": {"channel": "GaN", "host": "Mg", "guest": "La", "share": 0.2, "nitrogen": 0}, "what": "one periodic stack of amorphous Mg₀.₈La₀.₂O₁.₁ and GaN(0001), with two interfaces", "formula": "Ga120La12Mg48H18N120O75", "method": "Quenched from the melt with the learned potential PET-MAD, and partly relaxed in r²SCAN with the channel's inner planes held. The barriers use this stack's line-up, HSE06 edges for the channel, and dielectric-dependent PBE0 edges for the vibrating glass. The channel is two mirrored halves, whose backs are capped with hydrogen and face each other across a gap.", "check_against_measurements": {"summary": "Barriers for holes were compared with 18 photoemission values from three groups, mostly of simple oxides on GaN. A change of insulator within one group's values was 0.63 eV off, against 1.03 eV for predicting no change, but among the metal oxides alone it was hardly better than predicting no change. Barriers for electrons failed the same check (1.6 eV off, no better than no change), and oxynitrides, the interface's own dipole and the other properties are unchecked.", "properties": {"barrier for holes": {"bar": "missed, with an error in a change of 0.63 eV, where 0.5 was allowed and predicting no change gives 1.03", "least_change_taken_as_resolved": "0.65 eV"}}, "failed": {"barrier for electrons": "an error in a change of 1.63 eV, against a bar of 0.50 and 1.60 for predicting no change"}}, "known_limit": "Against 12 measured cases on GaN and SiC, ten of this method's conduction edges were within about 0.8 eV, as often high as low. MgO's was about 3 eV too low, and that of an oxide of Al and Ti 1.5 eV too high. So a change in the barrier for electrons between insulators was no better than predicting none.", "caveats": ["By our own rule, a cell is partly crystallised if its cations' strongest Bragg peak is over half a perfect crystal's. Glassy ones have 0.15 to 0.4 of it, and some lie between.", "The hybrid's gaps of these glasses can miss those of real films by about 2 eV either way. Silica's is 9.9 eV against a measured 8.9 (Afanas'ev and Stesmans, 2000), and MgO's barriers on GaN are 2.3 eV for holes and 0.1 for electrons, against a measured 1.2 and 2.8 (Supardan and colleagues, 2019)."], "why_null": "On GaN, this method put the conduction edge about 3 eV too low for MgO, and 1.5 eV too high for an oxide of Al and Ti, so it gives no barrier for electrons for insulators like those.", "against_photoemission": "This very pair wasn't compared. In the check's MgO on GaN, the insulator's conduction edge over the channel's valence edge is 2.91 eV below one group's measured value, and the barrier for holes is 1.12 eV above one group's measured value. This design may miss by another amount.", "quench_ps": 13.8, "partly_crystallised": false, "strongest_bragg_peak_of_the_cations": 0.411, "barriers_ev": {"electrons": null, "holes": 1.63}, "r2scan_gap_at_one_k_point_ev": 2.412, "largest_force_left_ev_angstrom": 0.093, "structure_from_learned_potential": {"lattice_angstrom": [[9.567, 5.524, 0.0], [-9.567, 5.524, 0.0], [0.0, 0.0, 46.454]], "sites_fractional": [["Ga", 0.0025, 0.5019, 0.6019], ["Ga", 0.1645, 0.8287, 0.6065], ["Ga", 0.9985, 0.9982, 0.604], ["Ga", 0.1711, 0.3389, 0.6032], ["Ga", 0.3347, 0.6646, 0.6061], ["Ga", 0.3343, 0.1692, 0.6032], ["Ga", 0.5046, 0.504, 0.6036], ["Ga", 0.669, 0.8329, 0.6039], ["Ga", 0.4989, 0.9975, 0.6042], ["Ga", 0.6687, 0.334, 0.6027], ["Ga", 0.8331, 0.6702, 0.6034], ["Ga", 0.8318, 0.164, 0.6036], ["N", 0.1713, 0.6678, 0.5906], ["N", 0.3315, 0.9988, 0.5915], ["N", 0.1671, 0.169, 0.5904], ["N", 0.3365, 0.5026, 0.5901], ["N", 0.4989, 0.8312, 0.5909], ["N", 0.5017, 0.3343, 0.5899], ["N", 0.6678, 0.6683, 0.5891], ["N", 0.8335, 0.0001, 0.5897], ["N", 0.6653, 0.1648, 0.5902], ["N", 0.8348, 0.5017, 0.5897], ["N", 0.0031, 0.834, 0.5905], ["N", 0.0003, 0.332, 0.5902], ["Ga", 0.1683, 0.6677, 0.5484], ["Ga", 0.3327, 0.9992, 0.5487], ["Ga", 0.1665, 0.1668, 0.5482], ["Ga", 0.334, 0.501, 0.5481], ["Ga", 0.4996, 0.8325, 0.5486], ["Ga", 0.5001, 0.3337, 0.5479], ["Ga", 0.6669, 0.667, 0.5477], ["Ga", 0.8333, 0.9997, 0.548], ["Ga", 0.6663, 0.1661, 0.548], ["Ga", 0.8334, 0.5005, 0.5478], ["Ga", 0.0009, 0.8334, 0.5484], ["Ga", 0.9999, 0.3328, 0.548], ["N", 0.0, 0.5, 0.5343], ["N", 0.1667, 0.8333, 0.5343], ["N", 0.0, 0.0, 0.5343], ["N", 0.1667, 0.3333, 0.5343], ["N", 0.3333, 0.6667, 0.5343], ["N", 0.3333, 0.1667, 0.5343], ["N", 0.5, 0.5, 0.5343], ["N", 0.6667, 0.8333, 0.5343], ["N", 0.5, 0.0, 0.5343], ["N", 0.6667, 0.3333, 0.5343], ["N", 0.8333, 0.6667, 0.5343], ["N", 0.8333, 0.1667, 0.5343], ["Ga", 0.0, 0.5, 0.4922], ["Ga", 0.1667, 0.8333, 0.4922], ["Ga", 0.0, 0.0, 0.4922], ["Ga", 0.1667, 0.3333, 0.4922], ["Ga", 0.3333, 0.6667, 0.4922], ["Ga", 0.3333, 0.1667, 0.4922], ["Ga", 0.5, 0.5, 0.4922], ["Ga", 0.6667, 0.8333, 0.4922], ["Ga", 0.5, 0.0, 0.4922], ["Ga", 0.6667, 0.3333, 0.4922], ["Ga", 0.8333, 0.6667, 0.4922], ["Ga", 0.8333, 0.1667, 0.4922], ["N", 0.1667, 0.6667, 0.4784], ["N", 0.3333, 1.0, 0.4784], ["N", 0.1667, 0.1667, 0.4784], ["N", 0.3333, 0.5, 0.4784], ["N", 0.5, 0.8333, 0.4784], ["N", 0.5, 0.3333, 0.4784], ["N", 0.6667, 0.6667, 0.4784], ["N", 0.8333, 1.0, 0.4784], ["N", 0.6667, 0.1667, 0.4784], ["N", 0.8333, 0.5, 0.4784], ["N", 0.0, 0.8333, 0.4784], ["N", 1.0, 0.3333, 0.4784], ["Ga", 0.1667, 0.6667, 0.4363], ["Ga", 0.3333, 1.0, 0.4363], ["Ga", 0.1667, 0.1667, 0.4363], ["Ga", 0.3333, 0.5, 0.4363], ["Ga", 0.5, 0.8333, 0.4363], ["Ga", 0.5, 0.3333, 0.4363], ["Ga", 0.6667, 0.6667, 0.4363], ["Ga", 0.8333, 1.0, 0.4363], ["Ga", 0.6667, 0.1667, 0.4363], ["Ga", 0.8333, 0.5, 0.4363], ["Ga", 0.0, 0.8333, 0.4363], ["Ga", 1.0, 0.3333, 0.4363], ["N", 0.0, 0.5, 0.4225], ["N", 0.1667, 0.8333, 0.4225], ["N", 0.0, 0.0, 0.4225], ["N", 0.1667, 0.3333, 0.4225], ["N", 0.3333, 0.6667, 0.4225], ["N", 0.3333, 0.1667, 0.4225], ["N", 0.5, 0.5, 0.4225], ["N", 0.6667, 0.8333, 0.4225], ["N", 0.5, 0.0, 0.4225], ["N", 0.6667, 0.3333, 0.4225], ["N", 0.8333, 0.6667, 0.4225], ["N", 0.8333, 0.1667, 0.4225], ["Ga", 0.0, 0.5, 0.3804], ["Ga", 0.1667, 0.8333, 0.3804], ["Ga", 0.0, 0.0, 0.3804], ["Ga", 0.1667, 0.3333, 0.3804], ["Ga", 0.3333, 0.6667, 0.3804], ["Ga", 0.3333, 0.1667, 0.3804], ["Ga", 0.5, 0.5, 0.3804], ["Ga", 0.6667, 0.8333, 0.3804], ["Ga", 0.5, 0.0, 0.3804], ["Ga", 0.6667, 0.3333, 0.3804], ["Ga", 0.8333, 0.6667, 0.3804], ["Ga", 0.8333, 0.1667, 0.3804], ["N", 0.1667, 0.6667, 0.3666], ["N", 0.3333, 1.0, 0.3666], ["N", 0.1667, 0.1667, 0.3666], ["N", 0.3333, 0.5, 0.3666], ["N", 0.5, 0.8333, 0.3666], ["N", 0.5, 0.3333, 0.3666], ["N", 0.6667, 0.6667, 0.3666], ["N", 0.8333, 1.0, 0.3666], ["N", 0.6667, 0.1667, 0.3666], ["N", 0.8333, 0.5, 0.3666], ["N", 0.0, 0.8333, 0.3666], ["N", 1.0, 0.3333, 0.3666], ["H", 0.3333, 1.0, 0.3446], ["H", 0.1667, 0.1667, 0.3446], ["H", 0.3333, 0.5, 0.3446], ["H", 0.5, 0.8333, 0.3446], ["H", 0.6667, 0.6667, 0.3446], ["H", 0.6667, 0.1667, 0.3446], ["H", 0.8333, 0.5, 0.3446], ["H", 0.0, 0.8333, 0.3446], ["H", 1.0, 0.3333, 0.3446], ["Ga", 0.9993, 0.4973, 0.0001], ["Ga", 0.1685, 0.8361, 0.0], ["Ga", 0.0011, 0.9997, 0.0011], ["Ga", 0.166, 0.3321, 0.0011], ["Ga", 0.3401, 0.6677, 0.9993], ["Ga", 0.3326, 0.1672, 0.0004], ["Ga", 0.5045, 0.5019, 0.9998], ["Ga", 0.6691, 0.8336, 0.0001], ["Ga", 0.4997, 0.0026, 0.0002], ["Ga", 0.6677, 0.3352, 0.0005], ["Ga", 0.8382, 0.6673, 0.0004], ["Ga", 0.8328, 0.1668, 0.0003], ["N", 0.1703, 0.6666, 0.0122], ["N", 0.3339, 0.0015, 0.0143], ["N", 0.1669, 0.1669, 0.0146], ["N", 0.336, 0.5004, 0.0134], ["N", 0.5021, 0.8353, 0.0134], ["N", 0.5003, 0.3344, 0.0139], ["N", 0.6699, 0.6675, 0.0137], ["N", 0.8334, 0.0002, 0.0141], ["N", 0.6666, 0.1678, 0.0141], ["N", 0.8352, 0.5002, 0.0143], ["N", 0.002, 0.8334, 0.0146], ["N", 1.0, 0.3326, 0.0144], ["Ga", 0.1674, 0.6667, 0.0552], ["Ga", 0.3335, 0.0002, 0.056], ["Ga", 0.1669, 0.1666, 0.0562], ["Ga", 0.334, 0.5002, 0.0557], ["Ga", 0.5003, 0.8337, 0.0557], ["Ga", 0.5, 0.3335, 0.0559], ["Ga", 0.6672, 0.6668, 0.0558], ["Ga", 0.8333, 0.0001, 0.056], ["Ga", 0.6667, 0.1668, 0.0559], ["Ga", 0.8336, 0.5, 0.0561], ["Ga", 0.0003, 0.8333, 0.0562], ["Ga", 0.9998, 0.3332, 0.0561], ["N", 0.0, 0.5, 0.0697], ["N", 0.1667, 0.8333, 0.0697], ["N", 0.0, 0.0, 0.0697], ["N", 0.1667, 0.3333, 0.0697], ["N", 0.3333, 0.6667, 0.0697], ["N", 0.3333, 0.1667, 0.0697], ["N", 0.5, 0.5, 0.0697], ["N", 0.6667, 0.8333, 0.0697], ["N", 0.5, 0.0, 0.0697], ["N", 0.6667, 0.3333, 0.0697], ["N", 0.8333, 0.6667, 0.0697], ["N", 0.8333, 0.1667, 0.0697], ["Ga", 0.0, 0.5, 0.1118], ["Ga", 0.1667, 0.8333, 0.1118], ["Ga", 0.0, 0.0, 0.1118], ["Ga", 0.1667, 0.3333, 0.1118], ["Ga", 0.3333, 0.6667, 0.1118], ["Ga", 0.3333, 0.1667, 0.1118], ["Ga", 0.5, 0.5, 0.1118], ["Ga", 0.6667, 0.8333, 0.1118], ["Ga", 0.5, 0.0, 0.1118], ["Ga", 0.6667, 0.3333, 0.1118], ["Ga", 0.8333, 0.6667, 0.1118], ["Ga", 0.8333, 0.1667, 0.1118], ["N", 0.1667, 0.6667, 0.1256], ["N", 0.3333, 1.0, 0.1256], ["N", 0.1667, 0.1667, 0.1256], ["N", 0.3333, 0.5, 0.1256], ["N", 0.5, 0.8333, 0.1256], ["N", 0.5, 0.3333, 0.1256], ["N", 0.6667, 0.6667, 0.1256], ["N", 0.8333, 1.0, 0.1256], ["N", 0.6667, 0.1667, 0.1256], ["N", 0.8333, 0.5, 0.1256], ["N", 0.0, 0.8333, 0.1256], ["N", 1.0, 0.3333, 0.1256], ["Ga", 0.1667, 0.6667, 0.1677], ["Ga", 0.3333, 1.0, 0.1677], ["Ga", 0.1667, 0.1667, 0.1677], ["Ga", 0.3333, 0.5, 0.1677], ["Ga", 0.5, 0.8333, 0.1677], ["Ga", 0.5, 0.3333, 0.1677], ["Ga", 0.6667, 0.6667, 0.1677], ["Ga", 0.8333, 1.0, 0.1677], ["Ga", 0.6667, 0.1667, 0.1677], ["Ga", 0.8333, 0.5, 0.1677], ["Ga", 0.0, 0.8333, 0.1677], ["Ga", 1.0, 0.3333, 0.1677], ["N", 0.0, 0.5, 0.1815], ["N", 0.1667, 0.8333, 0.1815], ["N", 0.0, 0.0, 0.1815], ["N", 0.1667, 0.3333, 0.1815], ["N", 0.3333, 0.6667, 0.1815], ["N", 0.3333, 0.1667, 0.1815], ["N", 0.5, 0.5, 0.1815], ["N", 0.6667, 0.8333, 0.1815], ["N", 0.5, 0.0, 0.1815], ["N", 0.6667, 0.3333, 0.1815], ["N", 0.8333, 0.6667, 0.1815], ["N", 0.8333, 0.1667, 0.1815], ["Ga", 0.0, 0.5, 0.2236], ["Ga", 0.1667, 0.8333, 0.2236], ["Ga", 0.0, 0.0, 0.2236], ["Ga", 0.1667, 0.3333, 0.2236], ["Ga", 0.3333, 0.6667, 0.2236], ["Ga", 0.3333, 0.1667, 0.2236], ["Ga", 0.5, 0.5, 0.2236], ["Ga", 0.6667, 0.8333, 0.2236], ["Ga", 0.5, 0.0, 0.2236], ["Ga", 0.6667, 0.3333, 0.2236], ["Ga", 0.8333, 0.6667, 0.2236], ["Ga", 0.8333, 0.1667, 0.2236], ["N", 0.1667, 0.6667, 0.2374], ["N", 0.3333, 1.0, 0.2374], ["N", 0.1667, 0.1667, 0.2374], ["N", 0.3333, 0.5, 0.2374], ["N", 0.5, 0.8333, 0.2374], ["N", 0.5, 0.3333, 0.2374], ["N", 0.6667, 0.6667, 0.2374], ["N", 0.8333, 1.0, 0.2374], ["N", 0.6667, 0.1667, 0.2374], ["N", 0.8333, 0.5, 0.2374], ["N", 0.0, 0.8333, 0.2374], ["N", 1.0, 0.3333, 0.2374], ["H", 0.3333, 1.0, 0.2594], ["H", 0.1667, 0.1667, 0.2594], ["H", 0.3333, 0.5, 0.2594], ["H", 0.5, 0.8333, 0.2594], ["H", 0.6667, 0.6667, 0.2594], ["H", 0.6667, 0.1667, 0.2594], ["H", 0.8333, 0.5, 0.2594], ["H", 0.0, 0.8333, 0.2594], ["H", 1.0, 0.3333, 0.2594], ["O", 0.7017, 0.0991, 0.6999], ["O", 0.9065, 0.8431, 0.7094], ["O", 0.3058, 0.3159, 0.7482], ["O", 0.8763, 0.251, 0.7586], ["Mg", 0.5574, 0.7655, 0.7748], ["O", 0.3695, 0.8479, 0.6989], ["La", 0.2175, 0.1318, 0.781], ["O", 0.3421, 0.6542, 0.647], ["O", 0.8269, 0.1647, 0.9606], ["O", 0.1321, 0.4602, 0.9038], ["O", 0.1416, 0.1518, 0.8651], ["Mg", 0.1905, 0.3413, 0.881], ["O", 0.6738, 0.3363, 0.643], ["Mg", 0.1535, 0.4186, 0.8073], ["Mg", 0.8414, 0.5078, 0.6553], ["O", 0.0558, 0.2053, 0.8027], ["O", 0.2828, 0.4569, 0.8413], ["Mg", 0.5055, 0.5037, 0.8904], ["Mg", 0.4951, 0.3284, 0.9425], ["Mg", 0.3847, 0.6593, 0.8507], ["O", 0.5285, 0.2086, 0.6901], ["Mg", 0.5075, 0.3362, 0.661], ["O", 0.6005, 0.6472, 0.7506], ["O", 0.0068, 0.0489, 0.7526], ["O", 0.001, 0.0118, 0.643], ["O", 0.3327, 0.8688, 0.9081], ["O", 0.5129, 0.5065, 0.9592], ["O", 0.6788, 0.5231, 0.9096], ["O", 0.8479, 0.6668, 0.9607], ["Mg", 0.2863, 0.6628, 0.7399], ["La", 0.3218, 0.0015, 0.6737], ["O", 0.5944, 0.35, 0.7465], ["Mg", 0.667, 0.8791, 0.8794], ["O", 0.434, 0.2731, 0.8058], ["Mg", 0.3509, 0.4911, 0.6669], ["La", 0.0996, 0.3249, 0.7318], ["O", 0.9059, 0.2285, 0.8585], ["La", 0.1776, 0.6642, 0.9332], ["Mg", 0.8328, 0.496, 0.9403], ["O", 0.6422, 0.163, 0.8046], ["Mg", 0.6923, 0.6749, 0.9421], ["La", 0.159, 0.6362, 0.6793], ["O", 0.4841, 0.3606, 0.8638], ["O", 0.1753, 0.3519, 0.6443], ["Mg", 0.994, 0.0109, 0.8916], ["O", 0.3357, 0.354, 0.9115], ["Mg", 0.8332, 0.1698, 0.8972], ["O", 0.4977, 0.1823, 0.9117], ["Mg", 0.8926, 0.0956, 0.7764], ["O", 0.2697, 0.0515, 0.7259], ["Mg", 0.16, 0.1775, 0.6559], ["O", 0.0845, 0.1655, 0.6941], ["Mg", 0.0057, 0.8414, 0.9402], ["O", 0.9178, 0.6548, 0.8523], ["Mg", 0.9502, 0.6978, 0.7226], ["O", 0.8278, 0.1721, 0.644], ["Mg", 0.5067, 0.2301, 0.8399], ["Mg", 0.7582, 0.5167, 0.83], ["O", 0.8374, 0.9275, 0.8542], ["O", 0.7128, 0.3382, 0.8523], ["Mg", 0.5893, 0.2859, 0.7841], ["O", 0.1319, 0.7107, 0.7339], ["Mg", 0.429, 0.2614, 0.7212], ["O", 0.6428, 0.5906, 0.8151], ["La", 0.9831, 0.4745, 0.8669], ["O", 0.447, 0.8453, 0.7557], ["Mg", 0.0005, 0.3234, 0.9407], ["La", 0.0545, 0.6563, 0.7866], ["Mg", 0.4937, 0.018, 0.8885], ["O", 0.1643, 0.3323, 0.9612], ["O", 0.0005, 0.9989, 0.9617], ["Mg", 0.9856, 0.1208, 0.8405], ["Mg", 0.5235, 0.8599, 0.9421], ["O", 0.8925, 0.7033, 0.7623], ["Mg", 0.2921, 0.9022, 0.7436], ["O", 0.0015, 0.4552, 0.8172], ["O", 0.4652, 0.4273, 0.695], ["O", 0.5067, 0.5014, 0.643], ["O", 0.8108, 0.3285, 0.9108], ["Mg", 0.3342, 0.4788, 0.9435], ["O", 0.9897, 0.4835, 0.9602], ["Mg", 0.5041, 0.8248, 0.6621], ["Mg", 0.6535, 0.1622, 0.6618], ["Mg", 0.4363, 0.5048, 0.7304], ["O", 0.5026, 0.9923, 0.6446], ["O", 0.7777, 0.4556, 0.7913], ["O", 0.9835, 0.1543, 0.9157], ["Mg", 0.6515, 0.3463, 0.8914], ["O", 0.2932, 0.5413, 0.7095], ["Mg", 0.7239, 0.1681, 0.8422], ["La", 0.687, 0.6571, 0.6797], ["O", 0.1896, 0.5323, 0.7713], ["La", 0.1663, 0.8541, 0.8705], ["O", 0.1653, 0.0128, 0.9114], ["O", 0.6649, 0.339, 0.9607], ["La", 0.7615, 0.3194, 0.7199], ["O", 0.0005, 0.4972, 0.6419], ["O", 0.2517, 0.7347, 0.8452], ["O", 0.3745, 0.054, 0.8574], ["Mg", 0.6934, 0.5589, 0.7716], ["O", 0.8221, 0.6599, 0.6424], ["O", 0.3288, 0.1718, 0.9607], ["Mg", 0.3234, 0.184, 0.8858], ["O", 0.4962, 0.0061, 0.9603], ["O", 0.1711, 0.8109, 0.6463], ["O", 0.5064, 0.7559, 0.8161], ["La", 0.4364, 0.92, 0.8139], ["Mg", 0.8398, 0.6833, 0.8891], ["O", 0.846, 0.8369, 0.9126], ["O", 0.6707, 0.833, 0.6432], ["Mg", 0.8437, 0.3248, 0.7936], ["Mg", 0.3295, 0.0114, 0.9387], ["O", 0.3659, 0.6681, 0.9583], ["Mg", 0.9974, 0.3325, 0.6573], ["O", 0.7562, 0.9002, 0.7839], ["O", 0.1708, 0.8464, 0.9604], ["O", 0.5915, 0.9881, 0.8565], ["Mg", 0.4498, 0.4411, 0.8276], ["O", 0.8385, 0.5446, 0.6966], ["Mg", 0.5535, 0.9222, 0.7181], ["O", 0.2398, 0.9099, 0.7852], ["O", 0.3317, 0.1832, 0.6437], ["O", 0.5209, 0.6819, 0.8817], ["Mg", 0.6638, 0.1748, 0.9422], ["Mg", 0.8372, 0.9987, 0.9427], ["Mg", 0.7102, 0.7958, 0.8221], ["Mg", 0.1584, 0.163, 0.9412], ["O", 0.9919, 0.3897, 0.6967], ["O", 0.6633, 0.002, 0.9126], ["O", 0.6716, 0.8312, 0.9599], ["Mg", 0.0805, 0.0205, 0.7176], ["La", 0.8356, 0.0012, 0.6767], ["O", 0.6128, 0.8112, 0.6966], ["Mg", 0.8358, 0.8406, 0.7513], ["O", 0.9997, 0.6781, 0.9083]]}, "structure_after_r2scan": {"lattice_angstrom": [[9.567, 5.524, 0.0], [-9.567, 5.524, 0.0], [0.0, 0.0, 46.454]], "sites_fractional": [["Ga", 0.0012, 0.5013, 0.602], ["Ga", 0.1634, 0.8281, 0.6065], ["Ga", 0.9966, 0.9971, 0.6037], ["Ga", 0.1693, 0.3377, 0.603], ["Ga", 0.3332, 0.6636, 0.6059], ["Ga", 0.3325, 0.1683, 0.6031], ["Ga", 0.5034, 0.5034, 0.6034], ["Ga", 0.6673, 0.8322, 0.604], ["Ga", 0.4977, 0.9967, 0.6039], ["Ga", 0.6675, 0.3335, 0.6025], ["Ga", 0.8319, 0.6698, 0.6035], ["Ga", 0.8303, 0.1633, 0.6035], ["N", 0.17, 0.6671, 0.5905], ["N", 0.3303, 0.9983, 0.5914], ["N", 0.1657, 0.1682, 0.5902], ["N", 0.3351, 0.5016, 0.59], ["N", 0.4976, 0.8304, 0.5908], ["N", 0.5005, 0.3336, 0.5899], ["N", 0.6669, 0.6681, 0.589], ["N", 0.8317, 0.9993, 0.5896], ["N", 0.6643, 0.1645, 0.59], ["N", 0.8338, 0.5014, 0.5896], ["N", 0.0021, 0.8333, 0.5905], ["N", 0.999, 0.3316, 0.5901], ["Ga", 0.1682, 0.6677, 0.5485], ["Ga", 0.3325, 0.9992, 0.5488], ["Ga", 0.1663, 0.1668, 0.5482], ["Ga", 0.3338, 0.5009, 0.5482], ["Ga", 0.4995, 0.8324, 0.5486], ["Ga", 0.5, 0.3336, 0.548], ["Ga", 0.6668, 0.6671, 0.5478], ["Ga", 0.833, 0.9996, 0.548], ["Ga", 0.6662, 0.1661, 0.548], ["Ga", 0.8333, 0.5006, 0.5479], ["Ga", 0.0008, 0.8333, 0.5485], ["Ga", 0.9998, 0.3327, 0.548], ["N", 0.0, 0.5, 0.5343], ["N", 0.1667, 0.8333, 0.5343], ["N", 0.0, 0.0, 0.5343], ["N", 0.1667, 0.3333, 0.5343], ["N", 0.3333, 0.6667, 0.5343], ["N", 0.3333, 0.1667, 0.5343], ["N", 0.5, 0.5, 0.5343], ["N", 0.6667, 0.8333, 0.5343], ["N", 0.5, 0.0, 0.5343], ["N", 0.6667, 0.3333, 0.5343], ["N", 0.8333, 0.6667, 0.5343], ["N", 0.8333, 0.1667, 0.5343], ["Ga", 0.0, 0.5, 0.4922], ["Ga", 0.1667, 0.8333, 0.4922], ["Ga", 0.0, 0.0, 0.4922], ["Ga", 0.1667, 0.3333, 0.4922], ["Ga", 0.3333, 0.6667, 0.4922], ["Ga", 0.3333, 0.1667, 0.4922], ["Ga", 0.5, 0.5, 0.4922], ["Ga", 0.6667, 0.8333, 0.4922], ["Ga", 0.5, 0.0, 0.4922], ["Ga", 0.6667, 0.3333, 0.4922], ["Ga", 0.8333, 0.6667, 0.4922], ["Ga", 0.8333, 0.1667, 0.4922], ["N", 0.1667, 0.6667, 0.4784], ["N", 0.3333, 1.0, 0.4784], ["N", 0.1667, 0.1667, 0.4784], ["N", 0.3333, 0.5, 0.4784], ["N", 0.5, 0.8333, 0.4784], ["N", 0.5, 0.3333, 0.4784], ["N", 0.6667, 0.6667, 0.4784], ["N", 0.8333, 1.0, 0.4784], ["N", 0.6667, 0.1667, 0.4784], ["N", 0.8333, 0.5, 0.4784], ["N", 0.0, 0.8333, 0.4784], ["N", 1.0, 0.3333, 0.4784], ["Ga", 0.1667, 0.6667, 0.4363], ["Ga", 0.3333, 1.0, 0.4363], ["Ga", 0.1667, 0.1667, 0.4363], ["Ga", 0.3333, 0.5, 0.4363], ["Ga", 0.5, 0.8333, 0.4363], ["Ga", 0.5, 0.3333, 0.4363], ["Ga", 0.6667, 0.6667, 0.4363], ["Ga", 0.8333, 1.0, 0.4363], ["Ga", 0.6667, 0.1667, 0.4363], ["Ga", 0.8333, 0.5, 0.4363], ["Ga", 0.0, 0.8333, 0.4363], ["Ga", 1.0, 0.3333, 0.4363], ["N", 0.0, 0.5, 0.4225], ["N", 0.1667, 0.8333, 0.4225], ["N", 0.0, 0.0, 0.4225], ["N", 0.1667, 0.3333, 0.4225], ["N", 0.3333, 0.6667, 0.4225], ["N", 0.3333, 0.1667, 0.4225], ["N", 0.5, 0.5, 0.4225], ["N", 0.6667, 0.8333, 0.4225], ["N", 0.5, 0.0, 0.4225], ["N", 0.6667, 0.3333, 0.4225], ["N", 0.8333, 0.6667, 0.4225], ["N", 0.8333, 0.1667, 0.4225], ["Ga", 0.0, 0.5, 0.3804], ["Ga", 0.1667, 0.8333, 0.3804], ["Ga", 0.0, 0.0, 0.3804], ["Ga", 0.1667, 0.3333, 0.3804], ["Ga", 0.3333, 0.6667, 0.3804], ["Ga", 0.3333, 0.1667, 0.3804], ["Ga", 0.5, 0.5, 0.3804], ["Ga", 0.6667, 0.8333, 0.3804], ["Ga", 0.5, 0.0, 0.3804], ["Ga", 0.6667, 0.3333, 0.3804], ["Ga", 0.8333, 0.6667, 0.3804], ["Ga", 0.8333, 0.1667, 0.3804], ["N", 0.1667, 0.6667, 0.3666], ["N", 0.3333, 1.0, 0.3666], ["N", 0.1667, 0.1667, 0.3666], ["N", 0.3333, 0.5, 0.3666], ["N", 0.5, 0.8333, 0.3666], ["N", 0.5, 0.3333, 0.3666], ["N", 0.6667, 0.6667, 0.3666], ["N", 0.8333, 1.0, 0.3666], ["N", 0.6667, 0.1667, 0.3666], ["N", 0.8333, 0.5, 0.3666], ["N", 0.0, 0.8333, 0.3666], ["N", 1.0, 0.3333, 0.3666], ["H", 0.3333, 1.0, 0.3446], ["H", 0.1667, 0.1667, 0.3446], ["H", 0.3333, 0.5, 0.3446], ["H", 0.5, 0.8333, 0.3446], ["H", 0.6667, 0.6667, 0.3446], ["H", 0.6667, 0.1667, 0.3446], ["H", 0.8333, 0.5, 0.3446], ["H", 0.0, 0.8333, 0.3446], ["H", 1.0, 0.3333, 0.3446], ["Ga", 0.9972, 0.4967, 0.0], ["Ga", 0.1666, 0.8357, 0.9999], ["Ga", 0.9992, 0.9993, 0.001], ["Ga", 0.1638, 0.3314, 0.0011], ["Ga", 0.3384, 0.6673, 0.9993], ["Ga", 0.3307, 0.1667, 0.0003], ["Ga", 0.5029, 0.5014, 0.9998], ["Ga", 0.6674, 0.8332, 0.0001], ["Ga", 0.4978, 0.0024, 0.0001], ["Ga", 0.6659, 0.3347, 0.0004], ["Ga", 0.8365, 0.6669, 0.0003], ["Ga", 0.8306, 0.1663, 0.0002], ["N", 0.1687, 0.6662, 0.0122], ["N", 0.3321, 0.0011, 0.0141], ["N", 0.1653, 0.1666, 0.0145], ["N", 0.3344, 0.4999, 0.0133], ["N", 0.5007, 0.8351, 0.0133], ["N", 0.4988, 0.3339, 0.0139], ["N", 0.6684, 0.6673, 0.0136], ["N", 0.8318, 0.9999, 0.014], ["N", 0.665, 0.1676, 0.014], ["N", 0.8336, 0.4998, 0.0142], ["N", 0.0005, 0.8332, 0.0144], ["N", 0.9981, 0.3321, 0.0143], ["Ga", 0.1671, 0.6667, 0.0551], ["Ga", 0.3332, 0.0003, 0.0559], ["Ga", 0.1666, 0.1666, 0.0561], ["Ga", 0.3337, 0.5001, 0.0556], ["Ga", 0.5002, 0.8338, 0.0556], ["Ga", 0.4998, 0.3334, 0.0558], ["Ga", 0.6671, 0.6668, 0.0557], ["Ga", 0.8331, 0.0001, 0.0558], ["Ga", 0.6665, 0.1668, 0.0558], ["Ga", 0.8333, 0.5, 0.0559], ["Ga", 0.0001, 0.8333, 0.056], ["Ga", 0.9995, 0.3331, 0.056], ["N", 0.0, 0.5, 0.0697], ["N", 0.1667, 0.8333, 0.0697], ["N", 0.0, 0.0, 0.0697], ["N", 0.1667, 0.3333, 0.0697], ["N", 0.3333, 0.6667, 0.0697], ["N", 0.3333, 0.1667, 0.0697], ["N", 0.5, 0.5, 0.0697], ["N", 0.6667, 0.8333, 0.0697], ["N", 0.5, 0.0, 0.0697], ["N", 0.6667, 0.3333, 0.0697], ["N", 0.8333, 0.6667, 0.0697], ["N", 0.8333, 0.1667, 0.0697], ["Ga", 0.0, 0.5, 0.1118], ["Ga", 0.1667, 0.8333, 0.1118], ["Ga", 0.0, 0.0, 0.1118], ["Ga", 0.1667, 0.3333, 0.1118], ["Ga", 0.3333, 0.6667, 0.1118], ["Ga", 0.3333, 0.1667, 0.1118], ["Ga", 0.5, 0.5, 0.1118], ["Ga", 0.6667, 0.8333, 0.1118], ["Ga", 0.5, 0.0, 0.1118], ["Ga", 0.6667, 0.3333, 0.1118], ["Ga", 0.8333, 0.6667, 0.1118], ["Ga", 0.8333, 0.1667, 0.1118], ["N", 0.1667, 0.6667, 0.1256], ["N", 0.3333, 1.0, 0.1256], ["N", 0.1667, 0.1667, 0.1256], ["N", 0.3333, 0.5, 0.1256], ["N", 0.5, 0.8333, 0.1256], ["N", 0.5, 0.3333, 0.1256], ["N", 0.6667, 0.6667, 0.1256], ["N", 0.8333, 1.0, 0.1256], ["N", 0.6667, 0.1667, 0.1256], ["N", 0.8333, 0.5, 0.1256], ["N", 0.0, 0.8333, 0.1256], ["N", 1.0, 0.3333, 0.1256], ["Ga", 0.1667, 0.6667, 0.1677], ["Ga", 0.3333, 1.0, 0.1677], ["Ga", 0.1667, 0.1667, 0.1677], ["Ga", 0.3333, 0.5, 0.1677], ["Ga", 0.5, 0.8333, 0.1677], ["Ga", 0.5, 0.3333, 0.1677], ["Ga", 0.6667, 0.6667, 0.1677], ["Ga", 0.8333, 1.0, 0.1677], ["Ga", 0.6667, 0.1667, 0.1677], ["Ga", 0.8333, 0.5, 0.1677], ["Ga", 0.0, 0.8333, 0.1677], ["Ga", 1.0, 0.3333, 0.1677], ["N", 0.0, 0.5, 0.1815], ["N", 0.1667, 0.8333, 0.1815], ["N", 0.0, 0.0, 0.1815], ["N", 0.1667, 0.3333, 0.1815], ["N", 0.3333, 0.6667, 0.1815], ["N", 0.3333, 0.1667, 0.1815], ["N", 0.5, 0.5, 0.1815], ["N", 0.6667, 0.8333, 0.1815], ["N", 0.5, 0.0, 0.1815], ["N", 0.6667, 0.3333, 0.1815], ["N", 0.8333, 0.6667, 0.1815], ["N", 0.8333, 0.1667, 0.1815], ["Ga", 0.0, 0.5, 0.2236], ["Ga", 0.1667, 0.8333, 0.2236], ["Ga", 0.0, 0.0, 0.2236], ["Ga", 0.1667, 0.3333, 0.2236], ["Ga", 0.3333, 0.6667, 0.2236], ["Ga", 0.3333, 0.1667, 0.2236], ["Ga", 0.5, 0.5, 0.2236], ["Ga", 0.6667, 0.8333, 0.2236], ["Ga", 0.5, 0.0, 0.2236], ["Ga", 0.6667, 0.3333, 0.2236], ["Ga", 0.8333, 0.6667, 0.2236], ["Ga", 0.8333, 0.1667, 0.2236], ["N", 0.1667, 0.6667, 0.2374], ["N", 0.3333, 1.0, 0.2374], ["N", 0.1667, 0.1667, 0.2374], ["N", 0.3333, 0.5, 0.2374], ["N", 0.5, 0.8333, 0.2374], ["N", 0.5, 0.3333, 0.2374], ["N", 0.6667, 0.6667, 0.2374], ["N", 0.8333, 1.0, 0.2374], ["N", 0.6667, 0.1667, 0.2374], ["N", 0.8333, 0.5, 0.2374], ["N", 0.0, 0.8333, 0.2374], ["N", 1.0, 0.3333, 0.2374], ["H", 0.3333, 1.0, 0.2594], ["H", 0.1667, 0.1667, 0.2594], ["H", 0.3333, 0.5, 0.2594], ["H", 0.5, 0.8333, 0.2594], ["H", 0.6667, 0.6667, 0.2594], ["H", 0.6667, 0.1667, 0.2594], ["H", 0.8333, 0.5, 0.2594], ["H", 0.0, 0.8333, 0.2594], ["H", 1.0, 0.3333, 0.2594], ["O", 0.6948, 0.0953, 0.6997], ["O", 0.8995, 0.8399, 0.7092], ["O", 0.2966, 0.3102, 0.7475], ["O", 0.8675, 0.2485, 0.7585], ["Mg", 0.5483, 0.7623, 0.7747], ["O", 0.3674, 0.843, 0.6978], ["La", 0.2093, 0.1314, 0.7809], ["O", 0.3379, 0.6514, 0.6467], ["O", 0.8221, 0.1631, 0.9606], ["O", 0.1239, 0.4586, 0.9032], ["O", 0.1338, 0.1493, 0.8649], ["Mg", 0.1821, 0.3385, 0.881], ["O", 0.6706, 0.3347, 0.6428], ["Mg", 0.1447, 0.416, 0.8073], ["Mg", 0.8378, 0.5057, 0.6555], ["O", 0.047, 0.2025, 0.8024], ["O", 0.2741, 0.4537, 0.8412], ["Mg", 0.4972, 0.5018, 0.8903], ["Mg", 0.4906, 0.3268, 0.9424], ["Mg", 0.3741, 0.6561, 0.8502], ["O", 0.5233, 0.2069, 0.6897], ["Mg", 0.5035, 0.3342, 0.6608], ["O", 0.5886, 0.6408, 0.7511], ["O", 0.9982, 0.0466, 0.7523], ["O", 0.9961, 0.0113, 0.6426], ["O", 0.3264, 0.8665, 0.908], ["O", 0.5092, 0.5049, 0.9593], ["O", 0.6711, 0.5211, 0.9094], ["O", 0.8437, 0.6651, 0.9606], ["Mg", 0.2794, 0.6603, 0.74], ["La", 0.3212, 0.0001, 0.6738], ["O", 0.5851, 0.3434, 0.7461], ["Mg", 0.6572, 0.877, 0.8789], ["O", 0.4262, 0.2732, 0.8055], ["Mg", 0.3465, 0.4879, 0.6663], ["La", 0.091, 0.3226, 0.7321], ["O", 0.8981, 0.2266, 0.858], ["La", 0.1728, 0.6616, 0.933], ["Mg", 0.8281, 0.4935, 0.9401], ["O", 0.6319, 0.1592, 0.8045], ["Mg", 0.6883, 0.6734, 0.9422], ["La", 0.1557, 0.6339, 0.6794], ["O", 0.4756, 0.3585, 0.8638], ["O", 0.171, 0.3493, 0.644], ["Mg", 0.9876, 0.0092, 0.8916], ["O", 0.3283, 0.3515, 0.9116], ["Mg", 0.8272, 0.1685, 0.8969], ["O", 0.4907, 0.1803, 0.9116], ["Mg", 0.8831, 0.092, 0.7763], ["O", 0.2621, 0.047, 0.7248], ["Mg", 0.1553, 0.1751, 0.6561], ["O", 0.0762, 0.1633, 0.6939], ["Mg", 0.001, 0.8406, 0.9403], ["O", 0.9103, 0.6546, 0.8519], ["Mg", 0.942, 0.6941, 0.7228], ["O", 0.8241, 0.1703, 0.6437], ["Mg", 0.4971, 0.2282, 0.8397], ["Mg", 0.7505, 0.5155, 0.8298], ["O", 0.8282, 0.9258, 0.8539], ["O", 0.7044, 0.3362, 0.852], ["Mg", 0.5803, 0.2826, 0.7839], ["O", 0.1253, 0.7085, 0.733], ["Mg", 0.4212, 0.2573, 0.7207], ["O", 0.6348, 0.5893, 0.8154], ["La", 0.9744, 0.4738, 0.8667], ["O", 0.4386, 0.8438, 0.7556], ["Mg", 0.9951, 0.3212, 0.9407], ["La", 0.0479, 0.6556, 0.787], ["Mg", 0.4864, 0.0163, 0.8885], ["O", 0.1598, 0.3313, 0.9612], ["O", 0.996, 0.9982, 0.9616], ["Mg", 0.9776, 0.1187, 0.8404], ["Mg", 0.5192, 0.8586, 0.9423], ["O", 0.8844, 0.7008, 0.7624], ["Mg", 0.2832, 0.8998, 0.7437], ["O", 0.9939, 0.4543, 0.8171], ["O", 0.4594, 0.4256, 0.6947], ["O", 0.5029, 0.4989, 0.6427], ["O", 0.8023, 0.3257, 0.9105], ["Mg", 0.3309, 0.4774, 0.944], ["O", 0.9852, 0.4816, 0.9602], ["Mg", 0.498, 0.8222, 0.6625], ["Mg", 0.6502, 0.1605, 0.6615], ["Mg", 0.427, 0.4995, 0.7302], ["O", 0.4999, 0.991, 0.6441], ["O", 0.7688, 0.4525, 0.7911], ["O", 0.9775, 0.1531, 0.9154], ["Mg", 0.6429, 0.3441, 0.8912], ["O", 0.2857, 0.5385, 0.7095], ["Mg", 0.7152, 0.1657, 0.8421], ["La", 0.6811, 0.6529, 0.6797], ["O", 0.1811, 0.5289, 0.7711], ["La", 0.1598, 0.8511, 0.8706], ["O", 0.1591, 0.0111, 0.9113], ["O", 0.6604, 0.3373, 0.9606], ["La", 0.7525, 0.3145, 0.7198], ["O", 0.9967, 0.4947, 0.6418], ["O", 0.2405, 0.7308, 0.844], ["O", 0.3661, 0.0519, 0.8572], ["Mg", 0.6851, 0.5568, 0.7718], ["O", 0.8183, 0.6577, 0.6424], ["O", 0.3244, 0.1707, 0.9606], ["Mg", 0.3152, 0.1811, 0.8856], ["O", 0.4919, 0.0048, 0.9603], ["O", 0.168, 0.8105, 0.6461], ["O", 0.4968, 0.753, 0.8159], ["La", 0.4278, 0.918, 0.8137], ["Mg", 0.8332, 0.6806, 0.8892], ["O", 0.842, 0.8349, 0.9127], ["O", 0.6649, 0.8308, 0.6433], ["Mg", 0.8363, 0.3229, 0.7936], ["Mg", 0.3241, 0.0098, 0.9387], ["O", 0.3615, 0.6666, 0.9583], ["Mg", 0.9932, 0.3296, 0.6576], ["O", 0.7474, 0.8968, 0.7836], ["O", 0.1661, 0.8444, 0.9603], ["O", 0.5832, 0.986, 0.8565], ["Mg", 0.4419, 0.4401, 0.8277], ["O", 0.8291, 0.5401, 0.6968], ["Mg", 0.548, 0.9183, 0.7182], ["O", 0.2315, 0.9102, 0.7852], ["O", 0.3275, 0.1813, 0.6436], ["O", 0.5112, 0.6791, 0.8812], ["Mg", 0.6588, 0.173, 0.942], ["Mg", 0.8324, 0.9975, 0.9425], ["Mg", 0.7009, 0.7941, 0.8221], ["Mg", 0.1539, 0.1619, 0.9411], ["O", 0.9839, 0.3877, 0.6967], ["O", 0.6574, 0.0002, 0.9125], ["O", 0.6675, 0.8298, 0.9598], ["Mg", 0.0734, 0.0184, 0.7174], ["La", 0.8303, 0.9989, 0.6767], ["O", 0.6104, 0.8087, 0.6971], ["Mg", 0.8281, 0.8381, 0.751], ["O", 0.9915, 0.6714, 0.908]]}, "definitions": "The barrier for holes is the channel's valence edge less the insulator's, and that for electrons is the insulator's conduction edge less the channel's. By our own rule, the glass's valence edge passes over one filled level for every 20 anions, which in oxides usually puts it 0.2 to 0.7 eV under the highest, and with nitrogen can put it further. Its conduction edge passes over up to as many empty levels that are spread over fewer than ten atoms.", "run_times": ["r²SCAN and HSE06 on the channel's crystal (4 atoms): 11 s on 16 vCPUs (Intel Xeon).", "melt, quench and vibrations of the glass with PET-MAD, 6 runs (126 atoms): 1,002 to 2,464 s each on 4 vCPUs (AMD EPYC, Intel Xeon).", "r²SCAN relaxation of the glass in the DFT code, 6 runs (126 atoms): 178 to 383 s each on 16 vCPUs (AMD EPYC, Intel Xeon).", "levels of the glass in the DFT code, once with HSE06 and twice with dielectric-dependent PBE0, 6 runs (126 atoms): 284 to 640 s each on 16 vCPUs (AMD EPYC, Intel Xeon).", "melt and quench of the insulator on the channel with PET-MAD, 10 runs (303 atoms): 754 to 2,238 s each on 16 vCPUs (AMD EPYC, Intel Xeon).", "r²SCAN relaxation of the stack in the DFT code, 10 runs (393 atoms): 368 to 1,108 s each on 16 vCPUs (AMD EPYC, Intel Xeon)."]}